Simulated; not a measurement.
{"formula": "MgSO4", "space_group": "Pnma", "property": "lattice thermal conductivity", "of": {"temperature_K": 600}, "method": {"name": "the phonons' Boltzmann equation with three-phonon, four-phonon and isotope scattering, and wave-like tunnelling between branches, on forces from r²SCAN", "program": "The DFT code, phono3py 4.13 and FourPhonon 1.3, with our own scripts for the force constants", "known_error": "In our test of r²SCAN near 300 K on 7 crystals with such strongly damped phonons, it was typically a factor of 1.4 from the measured value, and mostly too low."}, "notes": ["The crystal is taken as perfectly ordered, and any mixing of its elements on one kind of site, as in a solid solution, would usually lower the conductivity, and greatly if their masses differ widely.", "The conductivity is a mean over directions, for the perfect lattice as it is at 0 K, whether or not that survives to this temperature.", "The force constants were fitted to the forces in 58 randomly displaced supercells, with Born charges found by perturbation theory with r²SCAN.", "The strongest bonds set the cubic forces' share, which says little of a loosely held atom.", "The carriers' medians are weighted by the heat that each mode carries, and that of the free path needn't be the product of the other two. These medians follow whichever modes still carry the heat, so more scattering can raise them.", "Branches are counted from the lowest at each wavevector.", "The phonons' mesh has 315 wavevectors, and a listed mode's share of the heat is that of all its equivalent wavevectors together. The modes nearest Γ also stand for the longer waves that the mesh misses, so their shares, and those of the lowest frequencies, depend on the mesh. The four-phonon rates are sampled at random, so the lifetime and share of a mode that is scattered mostly that way can be far off.", "Tunnelling between branches is in the conductivity, and is left out of the shares of the heat and of the medians.", "An element's sites are numbered in the order in which the structure lists them.", "Wavevectors q are in the reciprocal axes of the conventional cell.", "The remaining notes are on the crystal's structure and ground state.", "A crystal with this formula and space group has been made, but this one began from another, predicted structure, and needn't have the same arrangement of atoms.", "The gap in r²SCAN is typically 20 to 30% too narrow, by our tests."], "caution": "Some of these results are doubtful; see the notes after them.", "values": {"conductivity_W_per_m_K": 2.9, "conductivity_by_axis_W_per_m_K": {"a": 2.6, "b": 3.0, "c": 2.9}, "isotopically_pure_conductivity_W_per_m_K": 2.9, "conductivity_in_100_nm_grains_W_per_m_K": 2.4, "conductivity_by_axis_within_one_100_nm_grain_W_per_m_K": {"a": 2.2, "b": 2.6, "c": 2.4}, "frequency_below_which_heat_is_carried_in_100_nm_grains_cm-1": {"50%": 80, "90%": 240}, "percent_of_heat_by_the_lowest_three_branches_in_100_nm_grains": 67, "lattice_thermal_diffusivity_mm2_per_s": 0.95, "isochoric_heat_capacity_MJ_per_m3_K": 3.02, "heat_carriers": {"median_free_path_nm": 13, "median_speed_km_per_s": 3.2, "median_lifetime_ps": 4.4, "percent_of_heat_capacity_that_carries_half_the_heat": 0.89}, "frequency_below_which_heat_is_carried_cm-1": {"50%": 67, "90%": 210}, "percent_of_heat_by_frequency_cm-1": {"0 to 50": 30, "50 to 100": 42, "100 to 150": 14, "150 to 200": 4, "200 to 250": 3, "250 to 300": 1, "300 to 350": 1, "350 to 400": 1, "over 400": 4}, "percent_of_heat_by_branch": {"1": 25, "2": 25, "3": 23, "4": 5, "5": 4, "6": 1, "7 to 72": 17}, "modes_that_carry_the_most_heat": [{"branch": 3, "at": "q = (0, 0, 1/9)", "equivalent_wavevectors": 2, "frequency_cm-1": 41, "speed_km_per_s": 5.1, "lifetime_ps": 20, "percent_of_heat": 3.8}, {"branch": 1, "at": "q = (1/5, 0, 1/9)", "equivalent_wavevectors": 4, "frequency_cm-1": 34, "speed_km_per_s": 3.3, "lifetime_ps": 24, "percent_of_heat": 3.2}, {"branch": 2, "at": "q = (1/5, 1/7, 1/9)", "equivalent_wavevectors": 8, "frequency_cm-1": 52, "speed_km_per_s": 3.9, "lifetime_ps": 7.3, "percent_of_heat": 2.5}, {"branch": 2, "at": "q = (0, 1/7, 1/9)", "equivalent_wavevectors": 4, "frequency_cm-1": 42, "speed_km_per_s": 3.7, "lifetime_ps": 14, "percent_of_heat": 2.3}, {"branch": 2, "at": "q = (1/5, 1/7, 0)", "equivalent_wavevectors": 4, "frequency_cm-1": 43, "speed_km_per_s": 3.9, "lifetime_ps": 12, "percent_of_heat": 2.3}, {"branch": 3, "at": "q = (1/5, 0, 1/9)", "equivalent_wavevectors": 4, "frequency_cm-1": 54, "speed_km_per_s": 4.7, "lifetime_ps": 8.6, "percent_of_heat": 2.2}, {"branch": 1, "at": "q = (1/5, 1/7, 1/9)", "equivalent_wavevectors": 8, "frequency_cm-1": 45, "speed_km_per_s": 3.4, "lifetime_ps": 8.9, "percent_of_heat": 2.2}, {"branch": 3, "at": "q = (1/5, 0, 0)", "equivalent_wavevectors": 2, "frequency_cm-1": 35, "speed_km_per_s": 4.3, "lifetime_ps": 18, "percent_of_heat": 2.1}], "heat_capacity_weighted_anharmonic_linewidth_percent_of_frequency": 4.5, "that_linewidth_without_four_phonon_scattering_percent": 2.9, "cubic_forces_at_classical_thermal_displacements_percent_of_harmonic": 17, "four_phonon_percent_of_heat_carrying_phonons_scattering": 18, "tunnelling_percent_of_conductivity": 16}, "structure": {"cell": {"a": 9.795, "b": 5.896, "c": 4.84}, "sites": [["Mg", "4c", 0.2207, 0.25, 0.0626], ["S", "4c", 0.4048, 0.25, 0.6209], ["O", "4c", 0.0511, 0.25, 0.8241], ["O", "4c", 0.3796, 0.25, 0.3237], ["O", "8d", 0.1632, 0.5515, 0.2575]], "relaxed_in": "r²SCAN", "starting_structure": "a calculated one from the Alexandria database"}, "ground_state": {"method": "r²SCAN", "program": "dft", "energy_above_hull_meV_per_atom": 10, "magnetic_order": "none"}, "notes_on_the_results": {"notes": ["The conductivity would be 25% higher without four-phonon scattering, and unchanged in the relaxation-time approximation.", "Our own correction for the longest sound waves, which phono3py's mesh samples poorly, gives 12% of the conductivity.", "The grains' walls are taken to scatter every phonon. The conductivity in grains includes 0.45 W/(m K) of tunnelling, which was calculated again with the walls' scattering added to the modes' widths. The values by axis within one grain include tunnelling.", "Tunnelling isn't calculated again for the mean values without four-phonon scattering and with one isotope of each element, but is held at 0.45 W/(m K).", "By the fitted force constants, the lowest optical mode at Γ is 76 cm⁻¹, moving the atoms mostly along c, with 57% of its kinetic energy on O (39% on O3 and 15% on O2), 24% on S and 19% on Mg; and the lowest mode of the waves that double the cell, at q = (1/2, 0, 0), is 48 cm⁻¹, moving the atoms mostly along c, with 53% of its kinetic energy on O (30% on O3 and 14% on O2), 27% on S and 20% on Mg. A mode can be low because its atoms are heavy, so these shares needn't show which atom is held most loosely.", "At 600 K its phonons are strongly damped. Heat then also shifts their frequencies, which is left out, and can change the value by a third or more.", "A separate calculation of its harmonic spectrum, by frozen waves, found no imaginary mode at its own wavevectors.", "The remaining notes are on the crystal's structure and ground state.", "The crystal lies 10 meV per atom above another structure of this formula, a measured one (COD 2300128) in space group Cmcm."]}, "run_times": {"this_property": ["Drawing of randomly displaced supercells: 3 s on 4 vCPUs (AMD EPYC).", "r²SCAN single point, 62 runs: from 6 s (96 atoms, 4 k-points) to 36 s (120 atoms, 6 k-points) on 16 vCPUs, summing to 15 min.", "r²SCAN DFPT permittivity and Born charges with their ground state (24 atoms, 36 k-points, further k-points of its own for the field's response): 14 s on 16 vCPUs (Intel Xeon).", "phono3py and FourPhonon, phonon Boltzmann transport with three-phonon scattering and randomly sampled four-phonon processes, after a fit of force constants to given forces (24 atoms, 315 three-phonon q-points): 4.0 min on 16 vCPUs (AMD EPYC).", "Together these used 5.2 vCPU-hours."]}}